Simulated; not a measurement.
{"formula": "La5Ni6Ga11", "space_group": "Cmmm", "property": "electric field gradients and quadrupole couplings", "method": {"name": "r²SCAN", "program": "our DFT code", "known_error": "In our tests on 74 crystals, 83 quadrupole couplings of various elements lay typically 10% from the measured ones, and within 25% four times in five, though small ones can be far off."}, "notes": ["The gradients are for atoms at rest. Vzz is the tensor's principal value of largest size. A coupling is the size of eQVzz/h, for the isotope's tabulated quadrupole moment Q (Stone, IAEA, INDC(NDS)-0833, 2021). A site's number counts its element's sites in the structure's order."], "caution": "Some of these results are doubtful; see the notes after them.", "structure": {"cell": {"a": 13.653, "b": 14.04, "c": 4.199}, "sites": [["La", "2a", 0, 0, 0], ["La", "8q", 0.144, 0.3292, 0.5], ["Ni", "4i", 0, 0.4129, 0], ["Ni", "8q", 0.0894, 0.1385, 0.5], ["Ga", "2c", 0.5, 0, 0.5], ["Ga", "4g", 0.3287, 0, 0], ["Ga", "4h", 0.1967, 0, 0.5], ["Ga", "4i", 0, 0.2243, 0], ["Ga", "8p", 0.1853, 0.1484, 0]], "relaxed_in": "r²SCAN", "starting_structure": "a guess, made by putting other elements into another crystal's structure, and relaxing or resizing it with learned potentials"}, "values": {"sites": {"La1": {"Vzz_1e21_V_per_m2": 9.89, "asymmetry": 0.45, "isotope": "139La", "quadrupole_coupling_size_MHz": 49.3, "highest_NQR_line_MHz": 10.3}, "La2": {"Vzz_1e21_V_per_m2": -4.66, "asymmetry": 0.59, "isotope": "139La", "quadrupole_coupling_size_MHz": 23.2, "highest_NQR_line_MHz": 4.79}, "Ni1": {"Vzz_1e21_V_per_m2": -2.45, "asymmetry": 0.99, "isotope": "61Ni", "quadrupole_coupling_size_MHz": 9.58, "highest_NQR_line_MHz": 5.52}, "Ni2": {"Vzz_1e21_V_per_m2": 5.44, "asymmetry": 0.22, "isotope": "61Ni", "quadrupole_coupling_size_MHz": 21.3, "highest_NQR_line_MHz": 10.7}, "Ga1": {"Vzz_1e21_V_per_m2": 15.3, "asymmetry": 0.04, "Vzz_axis": "along a", "isotope": "69Ga", "quadrupole_coupling_size_MHz": 63.4, "highest_NQR_line_MHz": 31.7}, "Ga2": {"Vzz_1e21_V_per_m2": -3.57, "asymmetry": 0.42, "Vzz_axis": "along b", "isotope": "69Ga", "quadrupole_coupling_size_MHz": 14.8, "highest_NQR_line_MHz": 7.6}, "Ga3": {"Vzz_1e21_V_per_m2": 7.08, "asymmetry": 0.69, "Vzz_axis": "along c", "isotope": "69Ga", "quadrupole_coupling_size_MHz": 29.3, "highest_NQR_line_MHz": 15.7}, "Ga4": {"Vzz_1e21_V_per_m2": 4.74, "asymmetry": 0.54, "Vzz_axis": "along a", "isotope": "69Ga", "quadrupole_coupling_size_MHz": 19.6, "highest_NQR_line_MHz": 10.3}, "Ga5": {"Vzz_1e21_V_per_m2": 6.68, "asymmetry": 0.52, "Vzz_axis": "along b", "isotope": "69Ga", "quadrupole_coupling_size_MHz": 27.6, "highest_NQR_line_MHz": 14.4}}}, "ground_state": {"method": "r²SCAN", "program": "our DFT code", "energy_above_hull_meV_per_atom": 51, "magnetic_order": "none"}, "notes_on_the_results": {"notes": ["By Löwdin's projections, Ga1's p orbital along the axis of Vzz holds 0.57 electrons, and the two across it 0.87 each on average; Ga3's p orbital along the axis of Vzz holds 0.62 electrons, and the two across it 0.78 each on average; Ga5's p orbital along the axis of Vzz holds 0.66 electrons, and the two across it 0.77 each on average. These counts move charge from anions to cations, so they compare only between sites with like neighbours, and to about 0.03 electron. In our tests such counts followed large changes of a gradient, but not always those of about 10%.", "The gradient at Ni1 and Ni2 is less sure than the known error says. In our repeats of gradients over 0.3 × 10²¹ V/m² that passed our other checks, our DFT code's and VASP's sizes differed by over a quarter at 17 of 48 sites of Ni and 12 of 44 of Ir, against 4% of all others.", "At La1, La2, Ni1 and Ni2, a coarser mesh of k-points may change the gradient by up to a quarter, or by 0.04 × 10²¹ V/m² where it is small.", "Where the asymmetry is near 1, Vzz's sign and axis say little."]}, "run_times": {"this_property": ["Our DFT code, r²SCAN single point with electric field gradients, 2 runs (22 atoms): 67 s (512 k-points) and 90 s (216 k-points) on 16 vCPUs (Intel Xeon).", "Our DFT code, r²SCAN single point (22 atoms, 216 k-points): 58 s on 16 vCPUs (Intel Xeon).", "Together these used 57 vCPU-minutes."]}}